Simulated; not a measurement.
{"formula": "Rh5SnP", "space_group": "P4/mmm", "property": "relaxed structure and formation energy", "method": {"name": "r²SCAN", "program": "dft", "known_error": "On alloys and other crystals with few anions or none in our tests, it missed measured formation enthalpies by 0.05 eV per atom and volumes by 1.5% on average. Its competing phases and elements may have used any of our builds. Put on one zero, their energies agreed within 0.13 meV per atom in nine of ten, but about one magnetic run in fifty ended in another state."}, "notes": ["A learned potential took the relaxation's first steps, and DFT finished it. No distortion of lower symmetry was looked for, except any that an order of spins or orbitals brings, so the crystal may be unstable against one.", "The values with spin–orbit coupling rest on a further run, with no atom moved. All the others leave it out.", "The hull is built from a list of measured and predicted phases of these elements, in the same method. Most of those were relaxed by a learned potential and then loosely by DFT, which in a few left the potential's cell as it was.", "In our tests the cohesive energies of 22 transition metals missed by 0.4 eV per atom on average, and a compound carries its elements' errors in proportion.", "The states at the Fermi level are averaged over about 0.1 eV.", "A label such as Rh1 counts that element's sites, in the structure's order.", "The formation energy is relative to fcc Rh, grey Sn and black P (measured enthalpies usually start from red P or else from white P, which lies higher).", "Our list of phases has no other structure of this formula, so none was compared.", "r²SCAN puts grey tin, the reference for Sn, about 0.1 eV per atom too far below white tin, the metal (against the real difference in Mehl et al., arXiv:2010.07168). So a metal's formation energy can be about 0.1 eV too high for each Sn atom, as our fit to measured intermetallics also finds, with a wide scatter. That changes its energy above the hull only where elemental Sn is a competing phase."], "structure": {"cell": {"a": 3.935, "c": 6.621}, "sites": [["Rh", "1a", 0, 0, 0], ["Rh", "4i", 0, 0.5, 0.2978], ["Sn", "1c", 0.5, 0.5, 0], ["P", "1b", 0, 0, 0.5]], "relaxed_in": "r²SCAN", "before_relaxation": {"source": "a calculated one from the Alexandria database", "space_group": "P4/mmm", "cell": {"a": 3.969, "c": 6.692}, "sites": [["Rh", "1a", 0, 0, 0], ["Rh", "4i", 0, 0.5, 0.2979], ["Sn", "1c", 0.5, 0.5, 0], ["P", "1b", 0, 0, 0.5]]}}, "values": {"formation_energy_eV_per_atom": -0.46, "energy_above_hull_meV_per_atom": 67, "cohesive_energy_eV_per_atom": 5.3, "band_gap_eV": 0.0, "states_at_fermi_level_per_eV_per_atom": 0.72, "unenhanced_sommerfeld_coefficient_mJ_per_K2_per_mol_of_atoms": 1.7, "density_g_per_cm3": 10.76, "volume_Å3_per_atom": 14.65, "magnetic_order": "none", "formation_energy_with_spin_orbit_eV_per_atom": -0.456, "band_gap_with_spin_orbit_eV": 0.0, "states_at_fermi_level_with_spin_orbit_per_eV_per_atom": 0.73, "dimensions_of_bonding": 3, "is_polar": false, "nearest_neighbours_Å": {"Rh–P": 2.38, "Rh–Sn": 2.78}, "neighbours": {"Rh1": "4 Sn at 2.78 Å and 8 Rh at 2.79 Å [cuboctahedron]", "Rh2": "2 P at 2.38 Å (112° apart), 7 Rh (1 at 2.68, 4 at 2.78 and 2 at 2.79 Å) and 2 Sn at 2.79 Å", "Sn": "12 Rh (4 at 2.78 and 8 at 2.79 Å) [cuboctahedron]", "P": "8 Rh at 2.38 Å [PRh₈ cube]"}, "shortest_distances_of_other_pairs_Å": {"Sn–Sn": 3.94}, "lowest_mixture_of_other_formulas": [{"formula": "Rh3Sn", "space_group": "I4/mmm", "share_of_atoms": 0.571, "formation_energy_eV_per_atom": -0.289, "structure_is_from": "our own calculations"}, {"formula": "Rh2P", "space_group": "Fm-3m", "share_of_atoms": 0.429, "formation_energy_eV_per_atom": -0.844, "structure_is_from": "the Materials Project"}], "energy_above_that_mixture_meV_per_atom": 67}, "notes_on_the_results": {"notes": ["No lower state came from starting with parallel or opposed spins."]}, "run_times": {"relaxation_and_ground_state": ["The learned potential PET-MAD, first guess at the structure, which DFT may not use (7 atoms): 14 s on 4 vCPUs (AMD EPYC).", "r²SCAN single point, 12 runs: from 6 s (7 atoms, 300 k-points, light settings) to 22 s (14 atoms, 196 k-points, spin-polarised, light settings) on 4 vCPUs (AMD EPYC), summing to 2.4 min.", "r²SCAN single point (14 atoms, 192 k-points, spin-polarised, light settings): 13 s on 16 vCPUs (AMD EPYC).", "r²SCAN relaxation (7 atoms, 384 k-points, 4 steps): 12 s on 4 vCPUs (AMD EPYC).", "r²SCAN single point with band energies (7 atoms, 392 k-points, bands at 205 k-points): 12 s on 4 vCPUs (AMD EPYC).", "r²SCAN single point with density of states (7 atoms, 216 k-points, 1,728-point k-mesh for the density of states): 13 s on 4 vCPUs (AMD EPYC).", "r²SCAN+SOC single point with density of states (7 atoms, 216 k-points, 1,728-point k-mesh for the density of states): 19 s on 16 vCPUs (AMD EPYC).", "Together these used 21 vCPU-minutes."]}}